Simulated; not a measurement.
{"formula": "CuAuAl", "space_group": "Ama2", "property": "Mössbauer parameters", "of": {"nucleus": "197Au"}, "method": {"name": "r²SCAN", "program": "dft", "known_error": "Those of linear gold(I) were 11 to 38% too small, and those of square-planar gold(III) up to 1.9 mm/s off, most of all where the measured one is near zero."}, "notes": ["Spin–orbit coupling is left out, which can move the gradients at and beside Au. In our tests it moved some heavy elements' by next to nothing, and Bi's in Bi₂Se₃ by over half.", "The line was fitted to shifts from −1.47 to +2.45 mm/s, so one outside that range may be further off."], "structure": {"cell": {"a": 4.507, "b": 4.635, "c": 8.249}, "sites": [["Cu", "4b", 0.25, 0.2025, 0], ["Au", "4b", 0.25, 0.2144, 0.3236], ["Al", "4b", 0.25, 0.2072, 0.6523]], "relaxed_in": "r²SCAN", "starting_structure": "a calculated one from the Alexandria database"}, "values": {"sites": {"Au": {"isomer_shift_mm_per_s": null, "quadrupole_splitting_mm_per_s": -2.07, "Vzz_1e21_V_per_m2": -19.5, "asymmetry": 0.02, "Vzz_axis": "along c (along its bonds to Al and Cu)"}}}, "ground_state": {"method": "r²SCAN", "program": "dft", "energy_above_hull_meV_per_atom": 9, "magnetic_order": "none"}, "notes_on_the_results": {"notes": ["The parameters are for atoms at rest. Velocities are for the γ ray of 77.3 keV. The splitting has the sign of eQVzz, for the ground level's tabulated quadrupole moment Q of +547 mb (Stone, IAEA, INDC(NDS)-0833, 2021).", "At Au the isomer shift comes out as +2.90 mm/s.", "By Löwdin's projections in the DFT code, Au's d orbitals hold 9.62 electrons, and dxy + dx²−y² − (dxz + dyz)/2 − dz² is +0.02, with z along the axis of Vzz. These counts move charge from anions to cations, so they compare only between sites with like neighbours, and to about 0.03 electron. A positive imbalance makes Vzz more positive, but uneven p orbitals, which aren't counted, often outweigh it.", "The isomer shift is against a source in Pt, from the density at the nucleus by a straight line that is fitted to the measured shifts of 12 sites. It misses those by nearly a fifth of their range, so the shift isn't given as a value."]}, "run_times": {"this_property": ["r²SCAN single point with electric field gradients (6 atoms, 4,800 k-points): 51 s on 4 vCPUs (Intel Xeon).", "r²SCAN single point with electric field gradients on a coarser k-mesh as a check (6 atoms, 2,200 k-points): 64 s on 4 vCPUs (Intel Xeon).", "r²SCAN single point (6 atoms, 1,024 k-points): 34 s on 4 vCPUs (AMD EPYC).", "Together these used 9.9 vCPU-minutes."]}}